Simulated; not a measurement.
{"formula": "LaMgRh2Ga2", "space_group": "P-3m1", "property": "Bader charges", "method": {"name": "r²SCAN, with Bader's analysis of the density", "program": "our DFT code", "known_error": "In our tests on over 100 crystals, our DFT code's and VASP's mean charges of an element differed by 0.01 e in the median, and by about 0.3 e at most, in perchlorates, where our DFT code's match a calculation with all the electrons."}, "notes": ["A Bader charge is not an oxidation state: in a salt it's usually smaller, and in an alloy it also counts how the atoms share the space.", "Our own script averages the atoms' charges, and gives any maximum of the density on a bond between two like atoms of a non-metal or metalloid to those atoms.", "Electrons between the atoms, as in an electride, count as an atom's unless the density has a maximum there."], "structure": {"cell": {"a": 4.331, "c": 7.032}, "sites": [["La", "1a", 0, 0, 0], ["Mg", "1b", 0, 0, 0.5], ["Rh", "2d", "1/3", "2/3", 0.3458], ["Ga", "2d", "1/3", "2/3", 0.7075]], "relaxed_in": "r²SCAN", "starting_structure": "a calculated one from the Alexandria database"}, "values": {"mean_charges_e": {"La": 1.54, "Mg": 1.59, "Rh": -1.38, "Ga": -0.18}, "mean_basin_volumes_Å3": {"La": 23.5, "Mg": 5.5, "Rh": 24.4, "Ga": 18.3}}, "ground_state": {"method": "r²SCAN", "program": "our DFT code", "energy_above_hull_meV_per_atom": 1, "magnetic_order": "none"}, "run_times": {"this_property": ["Our DFT code, r²SCAN single point with Bader charges (6 atoms, 972 k-points): 25 s on 4 vCPUs (AMD EPYC)."]}}